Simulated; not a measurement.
{"material": "amorphous Si₄₂Al₃₄Mg₂₄ oxide", "nominal_atomic_percent": {"Al": 13.13, "Mg": 9.27, "O": 61.39, "Si": 16.22}, "how_its_cells_were_made": "The learned potential PET-MAD-S 1.6 cooled 6 melts of about 99 atoms (starting temperature 3800 to 4400 K) at 83 to 97 K/ps, with its pressure corrected to DFT's, to 45% of their starting temperature, and then to 300 K in a few ps. VASP, in r²SCAN+rVV10 without spin, then relaxed each glass's atoms and volume at 0 K. Springs kept the hot anions from pairing. So fast a quench leaves more disorder than a real glass has, and the composition may really crystallise or unmix.", "cells": 6, "density": {"method": "The volume that VASP's r²SCAN+rVV10 gave after the learned potential's quench.", "known_error": "It was 4% from the measured density (root mean square) in 45 oxide glasses and dense films.", "g_per_cm3": 2.75}, "thermal_conductivity": {"method": "Calculated by the harmonic theory of Allen and Feldman, in r²SCAN+rVV10 without spin, by our plane-wave PAW DFT code. That relaxed each cell's atoms again at its volume, to 0.003 eV/Å, and found its force constants by perturbation theory, at 500 eV and Γ. They were interpolated to 4×4×4 wavevectors, with the long-ranged forces of the Born charges. A mode's diffusivity sums its couplings to the others by the heat flux, and we gave that sum's delta function a Gaussian's standard deviation of 1.4 to 1.5 meV, which is four spacings of the lower half of the modes. The modes have Bose–Einstein statistics, and the structure is frozen at every temperature. Anharmonicity, the long free paths of sound waves, any electrons' heat and a film's interfaces are left out.", "known_error": "It usually reads low, and it failed its check on films. For about 55 bulk oxide glasses at room temperature, it gave a median 0.8 of the measured value, and 0.65 to 1.1 for eight in ten. About a quarter of those were measured as diffusivities, which we multiplied by our own heat capacities. For 19 oxide and nitride films the median was 0.8 too, but that range was 0.5 to 1.6, and it predicted the changes between one laboratory's films no better than assuming none. In–Zn and In–Ga–Zn oxides read 0.45 to 0.75, and no oxide of Hf or Zr could be checked. Other temperatures are nearly unchecked, and the cold values can be much lower still, as Si₃N₄'s was at 100 K.", "numerical_tests": "In tests on three to fourteen oxide cells each, other k-points, a higher cutoff or HSE06 moved the value at 300 K by under 2%. Twice the atoms moved Al₂O₃'s by 2%, and SiO₂'s by −1 ± 8%. VASP's force constants, with our own sum, agreed within 3% in two cells.", "at_300_k_w_per_m_k": 1.09, "its_standard_error_over_the_cells": 0.02, "by_cell_at_300_k_w_per_m_k": {"1": 1.04, "2": 1.06, "3": 1.06, "4": 1.13, "5": 1.05, "6": 1.17}, "thermal_diffusivity_at_300_k_mm2_per_s": 0.501, "by_temperature_w_per_m_k": {"100 K": 0.496, "150 K": 0.725, "200 K": 0.886, "250 K": 1.0, "300 K": 1.09, "400 K": 1.2, "500 K": 1.26, "600 K": 1.3}}, "minimum_thermal_conductivity": {"method": "Cahill and Pohl's formula, for comparison, with the speeds of sound from Voigt's averages of VASP's r²SCAN+rVV10 elastic constants. For those a learned potential proposed how the ions follow a strain.", "known_error": "For about 75 oxides and nitrides, the value at 300 K was a median 1.0 times the measured one, and 0.7 to 1.6 for eight in ten. Such cells' Young's moduli average about a fifth under the measured ones, so the speeds are probably a tenth low.", "longitudinal_and_transverse_speeds_km_per_s": [6.59, 3.81], "at_300_k_w_per_m_k": 1.2, "at_high_temperature_w_per_m_k": 1.5}, "thermodynamics": {"method": "Our harmonic sums over the same r²SCAN+rVV10 modes of our DFT code, at constant volume.", "known_error": "They weren't checked against measurements. They leave out anharmonicity, expansion, the glass transition and the configurational entropy.", "heat_capacity_j_per_g_k": {"100 K": 0.264, "150 K": 0.433, "200 K": 0.576, "250 K": 0.692, "300 K": 0.786, "400 K": 0.922, "500 K": 1.01, "600 K": 1.07}, "vibrational_entropy_at_300_k_j_per_k_and_mole_of_atoms": 14.4, "zero_point_energy_mev_per_atom": 93.8}, "vibrations": {"method": "Our sums over the same harmonic r²SCAN+rVV10 modes and Allen–Feldman diffusivities of our DFT code, with the cells pooled. A participation ratio is 1 where all atoms share a mode's energy equally.", "known_error": "They weren't checked against measurements. In four cells of various glasses, VASP's wavenumbers agreed within about 5 cm⁻¹ (root mean square). So small a cell describes the lowest band poorly, and overstates a localised mode's participation ratio.", "columns": ["per cent of the modes", "their mean diffusivity in mm²/s", "per cent of the conductivity at 300 K", "their mean participation ratio at Γ", "per cent of the infrared intensity at Γ, by the Born charges of every cell"], "by_wavenumber_per_cm": {"0 to 100": [4.1, 1.013, 12.8, 0.41, 0.4], "100 to 200": [12.9, 0.689, 26.6, 0.47, 2.0], "200 to 300": [14.4, 0.573, 22.9, 0.46, 4.1], "300 to 400": [13.7, 0.479, 16.3, 0.48, 7.8], "400 to 500": [12.0, 0.379, 9.9, 0.46, 9.8], "500 to 600": [9.1, 0.296, 4.9, 0.39, 9.2], "600 to 700": [7.6, 0.262, 3.0, 0.31, 8.6], "700 to 800": [6.2, 0.189, 1.4, 0.25, 8.7], "800 to 900": [4.9, 0.13, 0.6, 0.13, 12.7], "900 to 1000": [6.0, 0.174, 0.7, 0.14, 15.0], "1000 to 1100": [5.6, 0.186, 0.5, 0.13, 13.8], "1100 to 1200": [3.3, 0.215, 0.3, 0.08, 7.3], "1200 to 1300": [0.3, 0.059, 0.0, 0.02, 0.6]}}, "dielectric_response": {"method": "Perturbation theory in r²SCAN+rVV10 by our DFT code, on a shifted 2×2×2 mesh, with the ions' part from the harmonic modes at Γ. One soft mode can dominate that part in a cell, so these are medians over every cell.", "known_error": "These weren't themselves checked against measurements. In 356 oxide cells both constants were a median 2% above those of a method in VASP, whose static constant erred by about 25% against measured oxides. That one was 1.6 to 1.8 times too high for five of nine films with much La or Zr, and only 0.4 to 0.6 of the four highest measured constants, those of Nb₂O₅, SrTa₂O₆, LaLuO₃ and a bismuth borate.", "electronic_dielectric_constant": 2.52, "static_dielectric_constant": 6.71, "mean_born_charges_e": {"Al": 2.7, "Mg": 2.06, "O": -1.7, "Si": 3.09}}, "run_times": ["r²SCAN+rVV10 relaxation, perturbation theory with a field and Allen–Feldman sums in our DFT code, 6 runs (96 to 101 atoms): 337 to 448 s each on 16 vCPUs (AMD EPYC)."]}